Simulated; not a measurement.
{"formula": "Sr3Ce2HfN6", "space_group": "C2/m", "property": "relaxed structure and formation energy", "method": {"name": "r²SCAN", "program": "dft", "known_error": "On compounds other than oxides and halides in our tests, it missed measured formation enthalpies by 0.06 eV per atom and volumes by 1.6% on average. Its competing phases and elements may have used any of our builds. Put on one zero, their energies agreed within 0.13 meV per atom in nine of ten, but about one magnetic run in fifty ended in another state."}, "notes": ["A learned potential took the relaxation's first steps, and DFT finished it. No distortion of lower symmetry was looked for, except any that an order of spins or orbitals brings, so the crystal may be unstable against one.", "The values with spin–orbit coupling rest on a further run, with no atom moved. All the others leave it out.", "The hull is built from a list of measured and predicted phases of these elements, in the same method. Most of those were relaxed by a learned potential and then loosely by DFT, which in a few left the potential's cell as it was.", "In our tests the cohesive energies of 22 transition metals missed by 0.4 eV per atom on average, and a compound carries its elements' errors in proportion.", "A label such as Sr1 counts that element's sites, in the structure's order.", "The formation energy is relative to fcc Sr (ferromagnetic in r²SCAN, unlike the real metal; the moments lower that metal by about 8 meV per Sr atom), fcc Ce, hcp Hf and N₂ molecules.", "Our list of phases has no other structure of this formula, so none was compared.", "The gap in r²SCAN is typically 20 to 30% too narrow, by our tests."], "structure": {"cell": {"a": 6.126, "b": 10.614, "c": 6.29, "beta": 108.91}, "sites": [["Sr", "2a", 0, 0, 0], ["Sr", "4g", 0, 0.3363, 0], ["Ce", "4h", 0, 0.1669, 0.5], ["Hf", "2d", 0, 0.5, 0.5], ["N", "4i", 0.2512, 0, 0.7035], ["N", "8j", 0.2262, 0.3418, 0.704]], "relaxed_in": "r²SCAN", "before_relaxation": {"source": "a calculated one from the Alexandria database", "space_group": "C2/m", "cell": {"a": 6.15, "b": 10.665, "c": 6.31, "beta": 108.87}, "sites": [["Sr", "2a", 0, 0, 0], ["Sr", "4g", 0, 0.3365, 0], ["Ce", "4h", 0, 0.1669, 0.5], ["Hf", "2d", 0, 0.5, 0.5], ["N", "4i", 0.2509, 0, 0.7028], ["N", "8j", 0.2261, 0.3419, 0.7032]]}}, "values": {"formation_energy_eV_per_atom": -1.451, "energy_above_hull_meV_per_atom": 21, "cohesive_energy_eV_per_atom": 5.49, "band_gap_eV": 1.29, "gap_is_direct": true, "least_direct_gap_eV": 1.29, "density_g_per_cm3": 6.91, "volume_Å3_per_atom": 16.12, "magnetic_order": "none", "formation_energy_with_spin_orbit_eV_per_atom": -1.453, "band_gap_with_spin_orbit_eV": 1.24, "least_direct_gap_with_spin_orbit_eV": 1.24, "dimensions_of_bonding": 3, "is_polar": false, "nearest_neighbours_Å": {"Hf–N": 2.29, "Ce–N": 2.42, "Sr–N": 2.64}, "neighbours": {"Sr1": "6 N (4 at 2.66 and 2 at 2.78 Å) [SrN₆ octahedron, angles 78 to 102°]", "Sr2": "6 N (2 at 2.64, 2 at 2.66 and 2 at 2.80 Å) [SrN₆ octahedron, angles 79 to 100°]", "Ce": "6 N at 2.42 Å, 3 Ce (2 at 3.53 and 1 at 3.54 Å) and 3 Hf at 3.54 Å [CeN₆ octahedron, angles 80 to 97°]", "Hf": "6 N at 2.29 Å and 6 Ce at 3.54 Å [HfN₆ octahedron, angles 86 to 94°]", "N1": "1 Hf at 2.29 Å, 2 Ce at 2.42 Å and 3 Sr (2 at 2.64 and 1 at 2.78 Å)", "N2": "1 Hf at 2.29 Å, 2 Ce at 2.42 Å and 3 Sr (2 at 2.66 and 1 at 2.80 Å)"}, "shortest_distances_of_other_pairs_Å": {"Sr–Sr": 3.47, "Sr–Hf": 3.59, "Sr–Ce": 3.61}, "lowest_mixture_of_other_formulas": [{"formula": "SrCeN2", "space_group": "R-3m", "share_of_atoms": 0.667, "formation_energy_eV_per_atom": -1.399, "structure_is_from": "the Materials Project"}, {"formula": "SrHfN2", "space_group": "P4/nmm", "share_of_atoms": 0.333, "formation_energy_eV_per_atom": -1.616, "structure_is_from": "the Materials Project"}], "energy_above_that_mixture_meV_per_atom": 21}, "notes_on_the_results": {"notes": ["Through its 6 N, each Sr shares edges with 6 Sr, 4 Ce and 2 Hf, and corners with 4 Ce and 2 Hf. Through its 6 N, Ce shares edges with 6 Sr, 3 Ce and 3 Hf, and corners with 6 Sr. Through its 6 N, Hf shares edges with 6 Sr and 6 Ce, and corners with 6 Sr.", "No moments survive from a start with parallel spins.", "The band gap is direct, at the zone-boundary point k = (0, 1, 0). Here k is in the reciprocal axes of the conventional cell."]}, "run_times": {"relaxation_and_ground_state": ["The learned potential PET-MAD, first guess at the structure, which DFT may not use (12 atoms): 8 s on 4 vCPUs (AMD EPYC).", "r²SCAN single point, 3 runs (12 atoms): from 11 s (36 k-points) to 32 s (200 k-points) on 4 vCPUs (Intel Xeon), summing to 75 s.", "r²SCAN relaxation (12 atoms, 60 k-points, 5 steps): 8 s on 16 vCPUs (Intel Xeon).", "r²SCAN single point with band energies (12 atoms, 60 k-points, bands at 118 k-points): 8 s on 16 vCPUs (Intel Xeon).", "r²SCAN single point with band energies (12 atoms, 60 k-points, bands at 40 k-points): 22 s on 4 vCPUs (Intel Xeon).", "r²SCAN+SOC single point with band energies (12 atoms, 36 k-points, bands at 9 k-points): 7 s on 16 vCPUs (Intel Xeon).", "Together these used 13 vCPU-minutes."]}}